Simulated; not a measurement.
{"formula": "Zn4P6N12Te", "space_group": "I-43m", "property": "relaxed structure and formation energy", "method": {"name": "r²SCAN", "program": "dft", "known_error": "On compounds other than oxides and halides in our tests, it missed measured formation enthalpies by 0.06 eV per atom and volumes by 1.6% on average. Its competing phases and elements may have used one too. Put on one zero, their energies agreed within 0.13 meV per atom in nine of ten, but about one magnetic run in fifty ended in another state."}, "notes": ["A learned potential took the relaxation's first steps, and DFT finished it. No distortion of lower symmetry was looked for, except any that an order of spins or orbitals brings, so the crystal may be unstable against one.", "The values with spin–orbit coupling rest on a further run, with no atom moved. All the others leave it out.", "The hull is built from a list of measured and predicted phases of these elements, in the same method. Most of those were relaxed by a learned potential and then loosely by DFT, which in a few left the potential's cell as it was.", "Our list of phases has no other structure of this formula, so none was compared.", "The gap in r²SCAN is typically 20 to 30% too narrow, by our tests.", "With spin–orbit coupling a gap in r²SCAN is usually too narrow, so it needn't be nearer the real one than the gap without."], "structure": {"cell": {"a": 8.3}, "sites": [["Zn", "8c", 0.1804, 0.1804, 0.1804], ["P", "12d", 0.25, 0.5, 0], ["N", "24g", 0.1423, 0.1423, 0.4172], ["Te", "2a", 0, 0, 0]], "relaxed_in": "r²SCAN", "before_relaxation": {"source": "a guess, made by putting other elements into another crystal's structure, and relaxing or resizing it with learned potentials", "space_group": "I-43m", "cell": {"a": 8.301}, "sites": [["Zn", "8c", 0.1805, 0.1805, 0.1805], ["P", "12d", 0.25, 0.5, 0], ["N", "24g", 0.1423, 0.1423, 0.4175], ["Te", "2a", 0, 0, 0]]}}, "values": {"formation_energy_eV_per_atom": -0.653, "energy_above_hull_meV_per_atom": 0, "cohesive_energy_eV_per_atom": 4.39, "band_gap_eV": 5.0, "gap_is_direct": false, "least_direct_gap_eV": 5.04, "density_g_per_cm3": 4.32, "volume_Å3_per_atom": 12.43, "magnetic_order": "none", "formation_energy_with_spin_orbit_eV_per_atom": -0.652, "band_gap_with_spin_orbit_eV": 4.87, "least_direct_gap_with_spin_orbit_eV": 4.93, "dimensions_of_bonding": 3, "is_polar": false, "nearest_neighbours_Å": {"P–N": 1.63, "Zn–N": 2.02, "Zn–Te": 2.59}, "neighbours": {"Zn": "3 N at 2.02 Å and 1 Te at 2.59 Å [ZnN₃Te tetrahedron, angles 106 to 112°]", "P": "4 N at 1.63 Å", "N": "2 P at 1.63 Å (128° apart) and 1 Zn at 2.02 Å", "Te": "4 Zn at 2.59 Å"}, "lowest_mixture_of_other_formulas": [{"formula": "ZnP2N4", "space_group": "R-3", "share_of_atoms": 0.913, "formation_energy_eV_per_atom": -0.569, "structure_is_by_analogy": true}, {"formula": "ZnTe", "space_group": "F-43m", "share_of_atoms": 0.087, "formation_energy_eV_per_atom": -0.568, "structure_is_from": "the Materials Project"}], "energy_above_that_mixture_meV_per_atom": -84}, "measured": ["Measured: density 4.32 g/cm³ (calculated from X-ray cell)."], "notes_on_the_results": {"notes": ["Through its 3 N and 1 Te, Zn shares corners with 3 Zn (Zn–Te–Zn 109°) and 6 P. Through its 4 N, P shares corners with 4 Zn and 4 P (P–N–P 128°).", "The formation energy is relative to hcp Zn, black P (measured enthalpies usually start from red P or else from white P, which lies higher), N₂ molecules and trigonal Te.", "The relaxed crystal is itself among the listed phases, one built by analogy with a form of Zn₄P₆N₁₂S.", "No moments survive from a start with parallel spins.", "The band gap is indirect, from N to a point near k = (0.06, 0.06, 0). The least direct gap lies at a point near k = (0.06, 0.06, 0). Here k is in the reciprocal axes of the conventional cell."]}, "run_times": {"relaxation_and_ground_state": ["The learned potential PET-MAD, first guess at the structure, which DFT may not use (23 atoms): 15 s on 4 vCPUs (AMD EPYC).", "r²SCAN single point, 3 runs (23 atoms): from 10 s (3×3×3 k-mesh) to 18 s (6×6×6 k-mesh) on 4 vCPUs (AMD EPYC), summing to 45 s.", "r²SCAN relaxation (23 atoms, 32 k-points, 4 steps): 18 s on 4 vCPUs (AMD EPYC).", "r²SCAN single point with band energies, 3 runs (23 atoms, 32 k-points): from 17 s (bands at 16 k-points) to 22 s (bands at 19 k-points) on 4 vCPUs (AMD EPYC), summing to 59 s.", "r²SCAN+SOC single point with band energies, 2 runs (23 atoms, 3×3×3 k-mesh): 15 s (with a search for the band edges over many further k-points) and 16 s (bands at 11 k-points) on 16 vCPUs (AMD EPYC).", "Together these used 17 vCPU-minutes."]}}